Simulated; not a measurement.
{"formula": "CsB3H8", "space_group": "Cmcm", "property": "Bader charges", "method": {"name": "r²SCAN, with Bader's analysis of the density", "program": "our DFT code", "known_error": "In our tests on over 100 crystals, our DFT code's and VASP's mean charges of an element differed by 0.01 e in the median, and by about 0.3 e at most, in perchlorates, where our DFT code's match a calculation with all the electrons."}, "notes": ["Sites are numbered by element in the order of the structure's list, and are given only where an element's atoms differ by 0.05 e or more.", "A Bader charge is not an oxidation state: in a salt it's usually smaller, and in an alloy it also counts how the atoms share the space.", "Our own script averages the atoms' charges, and gives any maximum of the density on a bond between two like atoms of a non-metal or metalloid to those atoms.", "The remaining notes are on the crystal's structure and ground state.", "The crystal's relaxation began in space group Ama2 with 24 atoms in the primitive cell, and ended within 0.03 Å of the higher symmetry of space group Cmcm.", "The gap in r²SCAN is typically 20 to 30% too narrow, by our tests."], "structure": {"cell": {"a": 7.37, "b": 8.6, "c": 8.83}, "sites": [["Cs", "4c", 0, 0.1777, 0.25], ["B", "4c", 0, 0.6008, 0.25], ["B", "8f", 0, 0.2217, 0.6479], ["H", "8f", 0, 0.3552, 0.5888], ["H", "8g", 0.1366, 0.5244, 0.25], ["H", "16h", 0.1385, 0.1639, 0.6013]], "relaxed_in": "r²SCAN", "starting_structure": "a measured one from the Crystallography Open Database"}, "values": {"mean_charges_e": {"Cs": 0.89, "B": 1.37, "H": -0.62}, "charges_of_unlike_sites_e": {"B1": 1.51, "B2": 1.3, "H1": -0.59, "H2": -0.64, "H3": -0.63}, "mean_basin_volumes_Å3": {"Cs": 37.2, "B": 4.6, "H": 10.9}}, "ground_state": {"method": "r²SCAN", "program": "our DFT code", "energy_above_hull_meV_per_atom": 41, "magnetic_order": "none"}, "run_times": {"this_property": ["Our DFT code, r²SCAN single point with Bader charges (24 atoms, 144 k-points): 22 s on 4 vCPUs (AMD EPYC)."]}}